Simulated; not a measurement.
{"material": "amorphous SiO₂/largely crystalline HfO₂ with an oxide layer of 75% V and 25% Mg", "family": "dipole layers between amorphous silica and largely crystalline hafnia", "design": {"dopant": "Mg", "codopant": "V", "share": 75}, "added_cations_1e14_per_cm2": {"Mg": 1.81, "V": 5.44}, "method": "Learned potentials made this structure. NEP89 quenched the two films, and PET-MAD relaxed them, and then, with every mass set to 25 u, melted the middle of the stack at 5000 K, held it at 3200 K for 4.5 ps, cooled it to 1400 K in 9 ps and then to 100 K, and relaxed it. r²SCAN at 500 eV (PAW, Γ point, dipole correction) then relaxed it for up to 12 steps, towards 0.12 eV/Å. Atoms tagged 0 stayed where the potentials put them, and those tagged 2 moved as one body. The undoped stacks' and crystalline oxides' values were calculated beforehand in the DFT code, with the same PAW files. A threshold shift is the vacuum step of a blank, which is the same stack with a layer of HfO₂, less this stack's.", "check_against_measurements": "This method missed its check: for six elements, differences between mean shifts were 0.32 V off, where 0.25 was allowed and predicting no change gives 0.44. That supports a large change's direction, and not its size. The other quantities are unchecked. No measured shift was compared for V.", "limits": "There is no silicon channel, gate metal or fixed charge, and the layer was put at the interface by hand. The potentials have no explicit long-range electrostatics. PET-MAD's energies favour large dipoles more than r²SCAN's do, so it probably exaggerates differences between layers. The slab's free faces can set its gap. The melt's height is fixed by an assumed volume for each oxide, which the added thickness mostly repeats.", "note": "This is one small glass. Its step scatters from glass to glass by 0.6 to 1.2 V, depending on the layer, so only the mean of many is a prediction. A state's shares are as the DFT code divides it among the atoms, and another division would give other shares.", "zero_of_the_shifts": "The blank only adds HfO₂ to HfO₂, which should shift nothing, yet its vacuum step lies 0.26 ± 0.05 V from that of the stack with no layer, for an unknown cause. So the zero of these shifts is unsure by about that much, and those from the blank were mostly more negative than the measured ones. This layer's mean shift is negative from the blank and positive from the stack with no layer, so the calculation doesn't show which way it moves a threshold.", "threshold_shift_of_all_cells_V": {"mean": -0.154, "standard_error": 0.07, "cells": 122, "mean_from_the_stack_with_no_layer": 0.121}, "left_out_of_the_mean_because": "the gap was under 0.2 eV", "r2SCAN": {"vacuum_step_hafnia_less_silica_eV": -1.165, "slab_gap_eV": 0.032, "highest_filled_state_shares": {"Si": 0.04, "O": 0.96, "Hf": 0.0, "V": 0.0, "Mg": 0.0}, "lowest_empty_state_shares": {"Si": 0.0, "O": 0.22, "Hf": 0.02, "V": 0.75, "Mg": 0.0}, "threshold_shift_V": -0.918, "largest_force_left_eV_per_angstrom": 0.346, "dopants": {"Mg": {"effective_coordination_number": 4.7, "oxygen_bond_angstrom": 2.033, "share_of_its_oxygens_on_Si": 0.0, "share_of_its_oxygens_on_Hf": 0.7}, "V": {"effective_coordination_number": 3.97, "oxygen_bond_angstrom": 1.725, "share_of_its_oxygens_on_Si": 0.23, "share_of_its_oxygens_on_Hf": 0.62}}, "Si_O_Si_bridges": 43, "oxygens_on_one_Si": 9, "O_O_bonds": 0}, "structure_from_the_learned_potentials": {"cell_angstrom": [10.5, 10.5, 29.0], "elements": "Si Si Si O O Si O Si O O O O O Si O Si O Si O O O Si O O Si O O O O O Si Si Si O Si Si O Si O O O O Si O Si O O O O O Si Si O O O Si Si O O O Si O O Si O O O O O O O O Hf O O O Hf O O O O O O O O O O O Hf Hf O O O O Hf O Hf Hf Hf Hf Hf O O O O Hf O Hf O Hf Hf O O O O Hf O O Hf O Hf Hf Hf O O Hf Hf O Hf Hf O O O O Hf O O O O O O O O O O O V V O Mg O O O O O O V V O Mg O O V O O V O O O", "tags": "1000001001111010101000100000111111001100000110100011111111101111011010001222122122122221111112211121212112121222112111222112211122122121112212211111111111111111111111111", "positions_angstrom": [[2.85, 6.805, 11.541], [4.351, 6.326, 8.592], [2.448, 8.462, 7.743], [2.838, 4.144, 5.903], [7.627, 9.33, 5.046], [5.653, 1.527, 7.493], [5.39, 0.501, 8.645], [7.677, 0.293, 5.74], [6.146, 0.677, 6.173], [9.377, 0.927, 12.086], [7.259, 10.17, 11.078], [3.795, 6.606, 10.169], [2.926, 10.337, 14.58], [7.079, 5.138, 5.846], [5.977, 1.934, 11.09], [1.261, 4.443, 6.153], [0.732, 2.319, 9.323], [0.442, 7.311, 6.094], [4.561, 10.056, 10.729], [1.574, 8.473, 6.36], [0.241, 3.421, 5.352], [9.214, 2.897, 5.668], [8.005, 6.456, 9.701], [8.537, 1.519, 5.009], [8.112, 7.9, 5.676], [5.745, 7.101, 8.434], [7.882, 7.853, 7.296], [10.353, 6.924, 7.545], [5.333, 0.424, 12.994], [10.394, 0.754, 14.986], [0.927, 9.062, 10.434], [1.804, 1.622, 10.357], [8.839, 0.069, 10.814], [8.638, 9.507, 13.846], [7.291, 6.694, 8.286], [4.309, 4.074, 6.582], [3.044, 3.748, 13.724], [5.829, 3.468, 11.585], [3.362, 9.729, 8.091], [4.557, 2.524, 6.894], [8.149, 4.062, 5.284], [8.451, 0.153, 7.158], [8.473, 1.536, 8.026], [1.444, 0.102, 10.774], [4.001, 0.094, 9.293], [7.405, 5.312, 7.437], [1.368, 8.615, 8.965], [3.285, 7.091, 7.658], [7.002, 2.208, 8.096], [9.685, 7.836, 5.241], [5.827, 0.36, 11.441], [8.33, 5.058, 10.437], [9.802, 9.257, 10.593], [1.695, 7.966, 11.382], [5.235, 5.9, 14.531], [6.324, 4.713, 14.42], [2.868, 3.913, 12.135], [8.925, 1.081, 9.501], [9.218, 5.312, 11.74], [4.376, 4.826, 8.016], [4.356, 7.25, 14.449], [3.594, 7.163, 12.98], [4.295, 3.916, 11.336], [10.491, 3.539, 8.645], [0.984, 4.418, 7.773], [3.162, 1.463, 9.496], [3.846, 4.072, 16.426], [9.368, 2.627, 7.266], [6.922, 4.311, 10.716], [7.318, 6.586, 5.111], [1.026, 5.926, 5.515], [5.529, 4.662, 5.656], [3.913, 1.068, 18.631], [3.91, 6.367, 22.168], [6.397, 1.121, 23.927], [3.91, 9.867, 22.17], [9.324, 1.212, 18.642], [6.439, 6.368, 21.971], [1.192, 6.363, 21.992], [6.103, 3.722, 13.146], [6.396, 4.619, 23.925], [3.597, 1.113, 23.988], [0.015, 4.727, 20.352], [8.836, 8.115, 23.991], [1.151, 4.614, 23.948], [6.397, 8.124, 23.921], [9.166, 2.86, 22.176], [2.503, 4.824, 19.827], [1.227, 9.809, 19.744], [6.492, 9.968, 19.913], [5.205, 1.171, 20.352], [4.589, 6.347, 18.5], [1.031, 8.468, 15.981], [6.438, 9.874, 21.967], [2.448, 6.364, 23.571], [5.57, 8.138, 20.351], [4.151, 8.179, 17.734], [1.426, 6.524, 19.896], [10.284, 1.112, 22.471], [9.382, 4.886, 18.584], [7.689, 9.865, 23.555], [5.162, 9.91, 18.442], [1.193, 9.865, 21.99], [7.846, 3.605, 19.414], [5.425, 4.381, 20.205], [2.448, 2.863, 23.571], [6.225, 7.953, 17.289], [10.281, 4.612, 22.473], [5.216, 8.674, 14.389], [7.689, 6.365, 23.558], [2.448, 9.864, 23.572], [9.166, 9.863, 22.174], [10.491, 2.931, 18.532], [2.497, 0.877, 20.028], [6.441, 2.863, 21.968], [1.504, 3.005, 19.87], [7.754, 1.54, 14.37], [7.701, 5.532, 14.11], [7.689, 2.862, 23.557], [3.596, 8.114, 23.987], [5.028, 4.617, 22.452], [0.11, 6.692, 16.157], [6.156, 6.296, 19.783], [1.194, 2.859, 21.989], [3.912, 2.866, 22.172], [1.364, 10.325, 16.094], [6.885, 1.862, 16.099], [2.548, 8.156, 19.224], [5.027, 8.118, 22.449], [5.029, 1.117, 22.451], [7.908, 6.166, 19.024], [1.152, 8.116, 23.948], [8.835, 4.612, 23.989], [5.135, 0.751, 15.75], [10.282, 8.115, 22.473], [3.662, 7.506, 15.913], [10.455, 1.011, 20.347], [7.556, 10.306, 16.554], [1.153, 1.116, 23.948], [8.839, 1.111, 23.99], [5.766, 2.406, 18.245], [9.166, 6.364, 22.179], [3.595, 4.616, 23.986], [6.476, 3.759, 15.693], [10.226, 6.473, 14.143], [9.289, 4.146, 9.45], [6.476, 2.766, 19.804], [9.076, 0.524, 13.831], [2.159, 5.333, 11.755], [10.107, 3.069, 15.919], [0.18, 8.172, 20.396], [0.364, 6.343, 18.238], [8.9, 7.809, 16.548], [1.621, 5.329, 15.721], [7.64, 1.213, 19.847], [1.582, 2.567, 15.939], [2.525, 3.916, 15.458], [7.714, 8.781, 17.246], [8.124, 9.324, 18.914], [3.916, 4.494, 18.404], [2.966, 2.786, 18.493], [9.853, 3.77, 14.031], [4.596, 10.308, 14.446], [2.882, 10.213, 17.482], [8.62, 2.188, 17.018], [9.3, 5.231, 13.514], [9.536, 4.89, 16.624], [0.25, 10.422, 17.978], [1.988, 2.653, 11.571]]}, "structure_after_r2SCAN": {"cell_angstrom": [10.5, 10.5, 29.0], "elements": "Si Si Si O O Si O Si O O O O O Si O Si O Si O O O Si O O Si O O O O O Si Si Si O Si Si O Si O O O O Si O Si O O O O O Si Si O O O Si Si O O O Si O O Si O O O O O O O O Hf O O O Hf O O O O O O O O O O O Hf Hf O O O O Hf O Hf Hf Hf Hf Hf O O O O Hf O Hf O Hf Hf O O O O Hf O O Hf O Hf Hf Hf O O Hf Hf O Hf Hf O O O O Hf O O O O O O O O O O O V V O Mg O O O O O O V V O Mg O O V O O V O O O", "tags": "1000001001111010101000100000111111001100000110100011111111101111011010001222122122122221111112211121212112121222112111222112211122122121112212211111111111111111111111111", "positions_angstrom": [[2.841, 6.714, 11.48], [4.351, 6.326, 8.592], [2.448, 8.462, 7.743], [2.838, 4.144, 5.903], [7.627, 9.33, 5.046], [5.653, 1.527, 7.493], [5.4, 0.481, 8.628], [7.677, 0.293, 5.74], [6.146, 0.677, 6.173], [9.411, 0.718, 12.057], [7.284, 10.037, 10.988], [3.811, 6.587, 10.145], [3.151, 10.063, 14.437], [7.079, 5.138, 5.846], [5.997, 1.805, 10.958], [1.261, 4.443, 6.153], [0.744, 2.273, 9.268], [0.442, 7.311, 6.094], [4.585, 9.96, 10.693], [1.574, 8.473, 6.36], [0.241, 3.421, 5.352], [9.214, 2.897, 5.668], [7.996, 6.429, 9.7], [8.537, 1.519, 5.009], [8.112, 7.9, 5.676], [5.745, 7.101, 8.434], [7.882, 7.853, 7.296], [10.353, 6.924, 7.545], [5.469, 0.316, 12.945], [10.554, 0.494, 14.913], [0.926, 8.986, 10.421], [1.784, 1.547, 10.316], [8.852, -0.044, 10.74], [8.944, 9.108, 13.727], [7.291, 6.694, 8.286], [4.309, 4.074, 6.582], [3.272, 3.641, 13.518], [5.867, 3.351, 11.401], [3.362, 9.729, 8.091], [4.557, 2.524, 6.894], [8.149, 4.062, 5.284], [8.451, 0.153, 7.158], [8.473, 1.536, 8.026], [1.409, 0.04, 10.754], [4.024, 0.057, 9.286], [7.405, 5.312, 7.437], [1.398, 8.573, 8.967], [3.285, 7.091, 7.658], [7.002, 2.208, 8.096], [9.685, 7.836, 5.241], [5.874, 0.248, 11.369], [8.306, 4.986, 10.337], [9.799, 9.144, 10.493], [1.694, 7.891, 11.377], [5.384, 5.644, 14.335], [6.476, 4.452, 14.273], [2.936, 3.827, 11.964], [8.93, 1.05, 9.494], [9.151, 5.153, 11.672], [4.376, 4.826, 8.016], [4.521, 7.002, 14.269], [3.653, 6.974, 12.88], [4.34, 3.814, 11.132], [10.498, 3.486, 8.593], [0.984, 4.418, 7.773], [3.166, 1.405, 9.504], [4.172, 3.65, 16.204], [9.368, 2.627, 7.266], [6.905, 4.203, 10.493], [7.318, 6.586, 5.111], [1.026, 5.926, 5.515], [5.529, 4.662, 5.656], [4.214, 0.582, 18.356], [4.261, 5.816, 21.866], [6.748, 0.57, 23.625], [4.261, 9.315, 21.868], [9.564, 0.752, 18.284], [6.791, 5.816, 21.668], [1.544, 5.812, 21.689], [6.252, 3.572, 12.935], [6.747, 4.067, 23.623], [3.949, 0.562, 23.686], [0.33, 4.16, 20.02], [9.188, 7.564, 23.689], [1.503, 4.062, 23.646], [6.748, 7.572, 23.618], [9.518, 2.309, 21.874], [2.843, 4.342, 19.51], [1.546, 9.334, 19.4], [6.746, 9.37, 19.633], [5.536, 0.65, 20.065], [5.075, 5.802, 18.136], [1.224, 8.09, 15.597], [6.79, 9.323, 21.664], [2.8, 5.813, 23.269], [5.798, 7.55, 20.059], [4.46, 7.621, 17.564], [1.655, 5.972, 19.587], [10.635, 0.561, 22.169], [9.698, 4.195, 18.153], [8.041, 9.314, 23.253], [5.353, 9.351, 18.222], [1.545, 9.314, 21.688], [8.29, 2.911, 19.307], [5.801, 3.851, 19.916], [2.8, 2.311, 23.268], [6.501, 7.652, 16.737], [10.632, 4.06, 22.171], [5.405, 8.411, 14.141], [8.041, 5.814, 23.256], [2.8, 9.313, 23.269], [9.517, 9.312, 21.872], [10.906, 2.37, 18.167], [2.825, 0.396, 19.788], [6.792, 2.312, 21.666], [1.832, 2.496, 19.564], [7.848, 0.991, 14.378], [7.884, 5.266, 14.119], [8.04, 2.31, 23.255], [3.948, 7.563, 23.685], [5.379, 4.065, 22.15], [0.404, 6.273, 15.914], [6.55, 5.724, 19.502], [1.545, 2.307, 21.687], [4.263, 2.314, 21.87], [1.558, 9.9, 15.878], [7.07, 1.592, 16.121], [2.832, 7.558, 18.889], [5.378, 7.567, 22.147], [5.38, 0.565, 22.149], [8.185, 5.399, 18.589], [1.504, 7.564, 23.646], [9.187, 4.06, 23.687], [5.368, 0.341, 15.754], [10.634, 7.563, 22.171], [3.848, 7.244, 15.724], [10.742, 0.487, 20.008], [8.056, 10.134, 16.899], [1.504, 0.565, 23.646], [9.19, 0.56, 23.688], [6.085, 1.925, 17.998], [9.518, 5.813, 21.877], [3.947, 4.065, 23.684], [6.638, 3.401, 15.469], [10.534, 5.999, 13.907], [9.301, 4.106, 9.376], [6.86, 2.167, 19.637], [9.226, 0.168, 13.762], [2.174, 5.224, 11.618], [10.355, 2.618, 15.503], [0.517, 7.679, 20.089], [0.564, 5.789, 17.95], [9.195, 7.427, 16.326], [2.043, 5.126, 15.597], [7.959, 0.518, 19.517], [1.835, 2.349, 15.616], [2.832, 3.663, 15.257], [8.001, 8.34, 17.046], [8.188, 8.272, 18.776], [4.32, 3.957, 18.182], [3.291, 2.291, 18.2], [9.875, 3.324, 13.678], [4.818, 10.038, 14.351], [2.975, 9.786, 17.349], [8.857, 2.108, 16.864], [9.408, 4.879, 13.388], [9.888, 4.455, 16.193], [0.412, 9.866, 17.698], [1.981, 2.586, 11.517]]}, "run_times": ["melt and quench of 2 cells with the learned potential PET-MAD, 64 runs (169 atoms): 4,422 to 5,879 s each on 4 vCPUs (AMD EPYC).", "r²SCAN relaxation, 128 runs (169 atoms): 109 to 1,428 s each on 16 vCPUs (AMD EPYC, Intel Xeon).", "HSE06 single point, 4 runs (169 atoms): 686 to 1,022 s each on 16 vCPUs (AMD EPYC)."]}